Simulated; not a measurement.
{"formula": "PbUSiO6·H2O", "space_group": "P2_1/c", "property": "refractive index and optical absorption", "method": {"name": "r²SCAN by independent particles, moved to HSE06's gap, without excitons, local fields, phonons or spin–orbit coupling", "program": "dft", "known_error": "In our tests on 54 crystals with direct gaps over 1.2 eV, it missed the refractive index measured below the gap by 3% on average, while Abbe numbers were about a quarter too high, and absorption near the edge was often only half the measured."}, "notes": ["With an empty 5f shell, the real absorption can begin far under HSE06's gap. UO₃'s begins about 1 eV under it (Wei et al., Chem. Sci. 16, 6744, 2025), and uranyl salts absorb from 2.5 eV (Skrodzki et al., Sci. Rep. 8, 11629, 2018), though our HSE06 gives UO₂F₂ a gap of 5.0 eV. If p, d or f levels of Pb and uranium form a band edge, spin–orbit coupling mixes them, which can brighten a weak or forbidden transition, though not one that parity forbids, and can shrink the spread between polarisations. r²SCAN misplaces the f levels of uranium, so the transitions from or to them are unreliable.", "The onsets share the error of HSE06's gap.", "Coordinates of k are in the reciprocal axes of the conventional cell.", "The remaining notes are on the crystal's structure and ground state.", "Where empty 5f levels set the gap, that in r²SCAN can be far narrower than a hybrid functional's, and we haven't tested it against measurement.", "With spin–orbit coupling a gap in r²SCAN is usually too narrow, so it needn't be nearer the real one than the gap without."], "caution": "Some of these results are doubtful; see the notes after them.", "values": {"refractive_index_at_long_wavelengths": 1.92, "electronic_permittivity": 3.68, "refractive_index_at_589_nm": 1.96, "refractive_index_at_589_nm_by_polarisation": {"along b": 1.93, "nearly perpendicular to the ab plane": 1.94, "at 5° from a": 2.02}, "birefringence_at_long_wavelengths": 0.098, "birefringence_at_589_nm": 0.088, "abbe_number": 27, "onset_of_direct_absorption_at_1_per_μm_eV": 3.77, "onset_above_band_gap_eV": 0.19, "onset_of_direct_absorption_at_10_per_μm_eV": 4.33, "direct_absorption_at_589_nm_per_μm": 0, "efficiency_of_an_ideal_solar_cell_0.5_μm_thick_by_direct_absorption_percent": 0.4}, "measured": ["Measured: refractive index 1.91 (kasolite, at 589 nm)."], "structure": {"cell": {"a": 6.782, "b": 6.897, "c": 13.293, "beta": 104.24}, "sites": [["Pb", "4e", 0.065, 0.0658, 0.3783], ["U", "4e", 0.4758, 0.227, 0.1769], ["H", "4e", 0.0622, 0.5192, 0.589], ["H", "4e", 0.1341, 0.5238, 0.3751], ["Si", "4e", 0.4042, 0.7107, 0.0738], ["O", "4e", 0.0695, 0.0723, 0.9103], ["O", "4e", 0.1747, 0.633, 0.026], ["O", "4e", 0.2051, 0.2249, 0.6634], ["O", "4e", 0.2486, 0.6855, 0.2999], ["O", "4e", 0.4102, 0.5935, 0.6441], ["O", "4e", 0.4629, 0.2315, 0.5112], ["O", "4e", 0.4774, 0.0606, 0.3338]], "relaxed_in": "r²SCAN", "starting_structure": "a calculated one from the Materials Project"}, "ground_state": {"method": "r²SCAN", "program": "dft", "energy_above_hull_meV_per_atom": 0, "magnetic_order": "none"}, "notes_on_the_results": {"notes": ["Every transition is moved up by 1.53 eV, which makes the least direct gap 3.58 eV, as in HSE06. That is also its band gap.", "The transition across r²SCAN's least direct gap, at the zone-boundary point k = (0.5, 0, 0), is forbidden or nearly so: its Kane energy 2|p|²/m is under 0.01 eV. No transition at that point up to 3.0 eV higher has a mean Kane energy of 1 eV.", "Some polarisation reaches 1 per μm at 3.75 eV, and at 3.96 eV all of them do, a spread of 0.21 eV. The first polarisation lies along b and the last at 39° from a, 90° apart.", "Up to 11 eV, the mean ε₂, smoothed by 0.1 eV, has peaks of 2.1 at 5.6 eV and 4.6 at 8.5 eV.", "Spin–orbit coupling, which is left out, narrows the least direct gap by 0.19 eV, and may move the onsets by as much.", "A uranyl group also absorbs light from about 2.5 eV (Skrodzki et al., 2018, Sci. Rep. 8, 11629), by an excitation within the group, which a band gap leaves out.", "The remaining notes are on the crystal's structure and ground state.", "The ground state's band edges weren't searched for again with spin–orbit coupling, so its gap with that may be too wide."]}, "run_times": {"this_property": ["HSE06 single point with band energies (48 atoms, 24 k-points, bands at 5 k-points): 7.0 min on 32 vCPUs (AMD EPYC).", "r²SCAN single point with independent-particle optics (48 atoms, 36 k-points, 18-point k-mesh for the optics, 334 bands, k·p interpolation between the k-points): 62 s on 16 vCPUs (AMD EPYC).", "r²SCAN single point with independent-particle optics (48 atoms, 36 k-points, 1 k-point for the optics, 114 empty bands): 35 s on 16 vCPUs (AMD EPYC).", "Together these used 4.2 vCPU-hours."]}}